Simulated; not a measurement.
{"material": "amorphous Hf₆₅Y₂₇Sc₈ oxide", "family": "amorphous high-κ oxides", "design": {"base": "Hf", "second": "Sc", "second_percent": 8, "third": "Y", "third_percent": 27, "fourth": null, "fourth_percent": 0, "nitrogen": 0}, "nominal_atomic_percent": {"Hf": 23.01, "O": 64.6, "Sc": 2.83, "Y": 9.56}, "method": "One cell of this glass, which learned potentials quenched from the melt and DFT then relaxed. One cell's values scatter about the glass's. Springs kept the hot anions from pairing. So fast a quench leaves more disorder than a real glass has, and the composition may really crystallise or unmix. VASP then calculated the cells in r²SCAN+rVV10 at one k-point, without spin. A cell counts as relaxed if no force is over 0.15 eV/Å. A learned potential proposes how the ions follow a strain or a field, and directions in which it slides are pinned. That can leave one cell's modulus a fifth too high. The moduli are Voigt's averages, an upper bound. Neighbours are counted within 1.32 times the cation's usual distance to its three nearest anions, and their means are over the cations. The mean bond length averages each kind of bond's median. The formation energy is from the elements' crystals and molecules, whose runs had their own cutoff and k-meshes, with no correction. The electrons' responses are plain r²SCAN's. The spectrum is of independent electrons on a finer mesh, with the empty bands raised by HSE06's shift. Tauc's line is fitted where α is 30,000 to 200,000 per cm, and no gap is given where it ends well below the cells' lowest transitions. The index is at 633 nm, from ε∞ in a finite field, with that spectrum's dispersion.", "check_against_measurements": {"summary": "Against measurements on dense films and bulk glasses of oxides and oxynitrides, this method's mean error, and its root-mean-square error in a change, were: density 1% low and 5% (45 cases); Young's modulus 18% low and 21% (29 cases); index 1% high and 3% (34 cases); dielectric constant κ 3% low and 37% (76 cases); Tauc gap 13% low and 23% (31 cases, and 1 with no value). Over amorphous materials of all sorts, they were 1% high and 2% for 50 bond lengths, and 1% high and 13% for 53 coordination numbers. No formation energy or thermal conductivity was compared.", "properties": {"density": {"bar": "met", "least_change_taken_as_resolved": "12%"}, "Young's modulus": {"bar": "missed, with an error in a change of 21% (23% among films), against a bar of 11% and 64% for predicting no change", "least_change_taken_as_resolved": "26%"}, "refractive index": {"bar": "missed, with an error in a change of 4.1% among films, against a bar of 3.5% and 19% for predicting no change", "least_change_taken_as_resolved": "7%"}, "dielectric constant κ": {"bar": "missed, with an error in a change of 37% (45% among films), against a bar of 15% and 90% for predicting no change", "least_change_taken_as_resolved": "57%"}, "Tauc gap": {"bar": "missed, with an error in a change of 23%, against a bar of 9% and 39% for predicting no change", "least_change_taken_as_resolved": "26%"}, "mean bond length": {"bar": "missed, with an error in a change of 2.7% among films, against a bar of 2% and 22% for predicting no change", "least_change_taken_as_resolved": "4%"}, "mean coordination number": {"bar": "missed, with an error in a change of 13% (15% among films), against a bar of 10% and 69% for predicting no change", "least_change_taken_as_resolved": "17%"}}}, "atoms_in_the_cell": {"Hf": 23, "O": 64, "Sc": 2, "Y": 10}, "density_g_per_cm3": 7.993, "youngs_modulus_gpa": 127.171, "mean_coordination": 6.514, "mean_bond_length_angstrom": 2.17, "formation_energy_ev_per_atom": -3.769, "bulk_modulus_gpa": 107.837, "shear_modulus_gpa": 48.782, "failures": [], "structure_from_the_learned_potential": {"cubic_cell_side_angstrom": 10.854, "positions_angstrom": {"Hf": [[5.52, 6.243, 5.579], [7.862, 4.577, 7.026], [10.057, 8.058, 5.498], [5.188, 3.084, 0.675], [1.716, 3.415, 1.744], [3.744, 0.842, 3.825], [2.315, 2.593, 9.012], [1.779, 5.851, 8.106], [4.766, 4.401, 8.508], [8.358, 0.327, 5.711], [5.363, 1.895, 6.573], [9.335, 9.372, 2.721], [7.15, 5.932, 10.159], [1.605, 10.327, 6.948], [2.471, 9.318, 1.709], [10.841, 0.68, 0.222], [10.807, 4.554, 4.388], [2.559, 8.864, 9.647], [6.367, 3.13, 3.777], [5.137, 9.653, 7.073], [10.422, 2.469, 6.998], [7.575, 7.745, 7.718], [2.916, 4.078, 5.418]], "O": [[1.819, 4.673, 3.496], [0.431, 4.742, 0.876], [8.505, 5.127, 0.458], [4.029, 5.283, 6.783], [4.371, 2.669, 4.728], [9.672, 2.344, 10.795], [4.968, 0.118, 5.396], [2.19, 0.295, 5.111], [1.41, 8.0, 0.237], [0.199, 6.732, 4.24], [5.486, 4.789, 10.373], [7.999, 7.846, 9.768], [5.859, 8.587, 8.54], [6.476, 4.436, 5.359], [6.887, 0.098, 10.574], [9.565, 7.768, 1.53], [4.064, 9.922, 2.95], [7.14, 9.35, 6.264], [9.116, 0.802, 7.531], [4.601, 8.13, 5.732], [0.886, 9.35, 8.579], [9.607, 4.31, 6.017], [1.137, 3.038, 5.47], [6.353, 3.219, 7.862], [3.996, 5.584, 4.353], [2.872, 4.604, 9.253], [1.157, 8.583, 5.972], [7.041, 1.91, 5.484], [5.356, 1.731, 2.449], [9.797, 1.675, 5.237], [0.776, 3.799, 8.236], [7.755, 10.722, 3.796], [2.688, 7.397, 2.557], [6.073, 4.475, 2.344], [6.008, 7.023, 3.677], [1.474, 2.332, 10.797], [1.116, 1.267, 7.842], [8.536, 5.719, 8.559], [8.018, 2.558, 2.923], [5.989, 0.53, 7.824], [10.833, 2.952, 2.871], [3.543, 4.156, 1.433], [2.277, 1.569, 2.655], [8.963, 3.239, 8.232], [7.642, 6.543, 6.104], [6.157, 5.923, 8.069], [3.316, 10.123, 7.91], [8.602, 8.012, 4.043], [9.768, 10.243, 10.167], [9.994, 9.979, 4.909], [7.042, 2.621, 0.279], [4.248, 2.508, 9.829], [0.709, 9.444, 2.731], [9.5, 8.257, 7.441], [9.811, 0.42, 1.969], [6.258, 6.906, 0.85], [7.316, 9.275, 1.907], [3.61, 2.844, 7.249], [2.992, 7.328, 8.521], [1.816, 10.549, 0.218], [1.573, 5.585, 6.088], [0.235, 6.456, 9.138], [3.991, 8.928, 0.245], [9.354, 5.077, 3.074]], "Sc": [[9.205, 3.532, 1.692], [10.179, 8.397, 9.495]], "Y": [[6.221, 8.991, 10.778], [0.559, 6.711, 1.836], [0.41, 0.945, 3.835], [4.512, 6.051, 2.134], [7.862, 6.539, 2.46], [7.714, 1.511, 9.197], [2.395, 7.247, 4.754], [10.112, 4.509, 9.735], [7.419, 0.796, 1.687], [6.176, 9.197, 3.983]]}}, "structure_relaxed_by_dft": {"cubic_cell_side_angstrom": 10.826, "positions_angstrom": {"Hf": [[5.488, 6.231, 5.571], [7.842, 4.559, 6.995], [10.021, 8.018, 5.491], [5.188, 3.077, 0.681], [1.717, 3.396, 1.737], [3.734, 0.836, 3.827], [2.316, 2.584, 8.986], [1.77, 5.825, 8.063], [4.745, 4.404, 8.498], [8.334, 0.32, 5.712], [5.357, 1.908, 6.569], [9.315, 9.35, 2.72], [7.127, 5.922, 10.13], [1.573, 10.294, 6.937], [2.471, 9.308, 1.703], [10.817, 0.683, 0.221], [10.78, 4.528, 4.362], [2.557, 8.843, 9.615], [6.352, 3.12, 3.775], [5.124, 9.644, 7.066], [10.406, 2.462, 6.971], [7.555, 7.728, 7.711], [2.905, 4.06, 5.39]], "O": [[1.824, 4.639, 3.481], [0.435, 4.718, 0.856], [8.486, 5.117, 0.447], [3.998, 5.272, 6.765], [4.366, 2.665, 4.716], [9.655, 2.335, 10.736], [4.962, 0.129, 5.39], [2.19, 0.281, 5.106], [1.365, 7.999, 0.215], [0.195, 6.715, 4.214], [5.471, 4.781, 10.362], [7.986, 7.835, 9.753], [5.836, 8.568, 8.53], [6.441, 4.422, 5.36], [6.847, 0.115, 10.557], [9.539, 7.758, 1.511], [4.057, 9.886, 2.958], [7.124, 9.336, 6.254], [9.117, 0.793, 7.516], [4.599, 8.119, 5.721], [0.873, 9.323, 8.562], [9.58, 4.305, 5.984], [1.126, 3.01, 5.438], [6.335, 3.229, 7.852], [3.974, 5.575, 4.338], [2.853, 4.591, 9.238], [1.147, 8.534, 5.976], [7.039, 1.919, 5.481], [5.346, 1.727, 2.453], [9.768, 1.671, 5.22], [0.781, 3.796, 8.194], [7.744, 10.693, 3.796], [2.667, 7.373, 2.524], [6.073, 4.469, 2.34], [5.987, 6.996, 3.671], [1.475, 2.315, 10.772], [1.11, 1.264, 7.831], [8.502, 5.706, 8.532], [8.009, 2.554, 2.931], [5.988, 0.535, 7.812], [10.804, 2.937, 2.847], [3.547, 4.133, 1.435], [2.273, 1.544, 2.636], [8.938, 3.232, 8.196], [7.618, 6.532, 6.089], [6.125, 5.925, 8.052], [3.295, 10.099, 7.888], [8.571, 7.991, 4.032], [9.733, 10.227, 10.138], [9.976, 9.947, 4.909], [7.059, 2.634, 0.308], [4.253, 2.507, 9.796], [0.704, 9.426, 2.727], [9.479, 8.237, 7.43], [9.788, 0.428, 1.966], [6.245, 6.896, 0.847], [7.301, 9.255, 1.904], [3.594, 2.838, 7.229], [2.987, 7.295, 8.502], [1.829, 10.53, 0.199], [1.552, 5.553, 6.045], [0.229, 6.434, 9.099], [3.975, 8.881, 0.257], [9.348, 5.073, 3.034]], "Sc": [[9.169, 3.518, 1.667], [10.162, 8.364, 9.506]], "Y": [[6.2, 8.974, 10.758], [0.552, 6.686, 1.819], [0.408, 0.939, 3.829], [4.5, 6.046, 2.115], [7.839, 6.523, 2.445], [7.719, 1.509, 9.192], [2.382, 7.236, 4.728], [10.086, 4.502, 9.698], [7.4, 0.787, 1.702], [6.166, 9.166, 3.987]]}}, "run_times": ["melt and quench on the learned potential PET-MAD-S 1.6 (with VASP's single points, to correct its pressure), 6 runs (96 to 99 atoms): 6,951 to 12,329 s each on 4 vCPUs (AMD EPYC).", "r²SCAN+rVV10 relaxation in VASP, 6 runs (96 to 99 atoms): 421 to 693 s each on 16 vCPUs (AMD EPYC, Intel Xeon).", "r²SCAN response to a field in VASP, 4 runs (96 to 99 atoms): 1,819 to 2,531 s each on 16 vCPUs (AMD EPYC, Intel Xeon).", "r²SCAN+rVV10 force constants in VASP, 4 runs (96 to 99 atoms): 628 to 969 s each on 16 vCPUs (AMD EPYC, Intel Xeon).", "r²SCAN+rVV10 elastic constants in VASP, 6 runs (96 to 99 atoms): 1,113 to 3,016 s each on 16 vCPUs (AMD EPYC, Intel Xeon).", "HSE06 levels in VASP, 4 runs (96 to 99 atoms): 413 to 534 s each on 16 vCPUs (AMD EPYC).", "r²SCAN optical spectrum in VASP, 4 runs (96 to 99 atoms): 967 to 1,098 s each on 16 vCPUs (AMD EPYC)."]}